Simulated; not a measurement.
{"material": "amorphous SiO₂/largely crystalline HfO₂ with an oxide layer of 50% Be and 50% Ga", "family": "dipole layers between amorphous silica and largely crystalline hafnia", "design": {"dopant": "Be", "codopant": "Ga", "share": 50}, "added_cations_1e14_per_cm2": {"Be": 3.63, "Ga": 3.63}, "method": "Learned potentials made this structure. NEP89 quenched the two films, and PET-MAD relaxed them, and then, with every mass set to 25 u, melted the middle of the stack at 5000 K, held it at 3200 K for 4.5 ps, cooled it to 1400 K in 9 ps and then to 100 K, and relaxed it. r²SCAN at 500 eV (PAW, Γ point, dipole correction) then relaxed it for up to 12 steps, towards 0.12 eV/Å. Atoms tagged 0 stayed where the potentials put them, and those tagged 2 moved as one body. The undoped stacks' and crystalline oxides' values were calculated beforehand in the DFT code, with the same PAW files. A threshold shift is the vacuum step of a blank, which is the same stack with a layer of HfO₂, less this stack's.", "check_against_measurements": "This method missed its check: for six elements, differences between mean shifts were 0.32 V off, where 0.25 was allowed and predicting no change gives 0.44. That supports a large change's direction, and not its size. The other quantities are unchecked. No measured shift was compared for Be. No measured shift was compared for Ga.", "limits": "There is no silicon channel, gate metal or fixed charge, and the layer was put at the interface by hand. The potentials have no explicit long-range electrostatics. PET-MAD's energies favour large dipoles more than r²SCAN's do, so it probably exaggerates differences between layers. The slab's free faces can set its gap. The melt's height is fixed by an assumed volume for each oxide, which the added thickness mostly repeats.", "note": "This is one small glass. Its step scatters from glass to glass by 0.6 to 1.2 V, depending on the layer, so only the mean of many is a prediction. A state's shares are as the DFT code divides it among the atoms, and another division would give other shares.", "zero_of_the_shifts": "The blank only adds HfO₂ to HfO₂, which should shift nothing, yet its vacuum step lies 0.26 ± 0.05 V from that of the stack with no layer, for an unknown cause. So the zero of these shifts is unsure by about that much, and those from the blank were mostly more negative than the measured ones.", "threshold_shift_of_all_cells_V": {"mean": 0.03, "standard_error": 0.076, "cells": 126, "mean_from_the_stack_with_no_layer": 0.293}, "r2SCAN": {"vacuum_step_hafnia_less_silica_eV": -2.16, "slab_gap_eV": 3.934, "highest_filled_state_shares": {"Si": 0.02, "O": 0.96, "Hf": 0.01, "Be": 0.0, "Ga": 0.01}, "lowest_empty_state_shares": {"Si": 0.0, "O": 0.46, "Hf": 0.29, "Be": 0.02, "Ga": 0.23}, "threshold_shift_V": 0.139, "largest_force_left_eV_per_angstrom": 0.108, "dopants": {"Be": {"effective_coordination_number": 2.87, "oxygen_bond_angstrom": 1.54, "share_of_its_oxygens_on_Si": 0.58, "share_of_its_oxygens_on_Hf": 0.58}, "Ga": {"effective_coordination_number": 3.8, "oxygen_bond_angstrom": 1.853, "share_of_its_oxygens_on_Si": 0.53, "share_of_its_oxygens_on_Hf": 0.6}}, "Si_O_Si_bridges": 40, "oxygens_on_one_Si": 17, "O_O_bonds": 0}, "structure_from_the_learned_potentials": {"cell_angstrom": [10.5, 10.5, 28.0], "elements": "Si O O Si O O Si O O O O O O O O O O O Si Si O Si O O O O Si Si O O Si O O Si Si O Si O Si Si O O O O Si Si O O O O O O O Si Si O O O Si Si Si O O Si O O O Si O O O Si O Hf Hf O Hf O O O Hf O O Hf O O O O O O Hf Hf Hf O O O O Hf O Hf Hf O O Hf Hf O O Hf O Hf Hf O Hf O Hf O Hf O O O O O Hf O O Hf O O O Hf O O O O O O O O O O O Hf O Hf O Be O O O O O Be Be Be O O O O Ga Ga Ga Ga", "tags": "110110010111001001101111011001000100010100000111100100100011011010001010111222122112212221121211222211121221122221121111221122121121211221221112111111111111111111", "positions_angstrom": [[8.334, 8.517, 14.946], [3.519, 6.648, 9.821], [6.627, 9.704, 5.428], [1.041, 7.881, 14.978], [9.823, 4.501, 12.831], [6.718, 4.893, 7.622], [4.509, 2.993, 8.335], [5.899, 2.856, 9.128], [7.6, 8.615, 7.72], [1.996, 8.386, 16.26], [7.141, 1.218, 11.615], [6.729, 9.339, 10.16], [5.556, 5.339, 5.285], [1.045, 4.351, 5.946], [4.16, 9.78, 9.892], [8.348, 3.036, 8.285], [1.243, 9.675, 5.559], [7.241, 4.614, 10.299], [1.274, 8.006, 12.085], [0.204, 8.68, 6.335], [5.197, 7.855, 11.472], [5.33, 9.377, 10.957], [7.506, 7.207, 14.543], [0.918, 8.877, 10.717], [4.457, 6.346, 7.404], [5.127, 10.4, 12.2], [4.048, 6.739, 11.347], [7.862, 9.688, 6.505], [9.864, 2.401, 6.248], [0.534, 4.693, 10.424], [4.021, 10.445, 8.445], [7.293, 3.114, 5.837], [2.915, 6.08, 5.312], [0.738, 3.13, 9.942], [3.371, 5.82, 8.467], [4.822, 3.277, 6.756], [7.117, 3.914, 8.866], [9.168, 10.101, 9.522], [1.555, 5.878, 6.201], [0.453, 5.191, 11.959], [3.652, 4.265, 8.885], [3.831, 10.454, 5.324], [1.917, 5.953, 7.782], [3.85, 1.557, 8.534], [6.113, 4.17, 6.283], [5.899, 1.276, 12.642], [7.574, 3.601, 12.718], [0.24, 6.771, 12.004], [9.171, 1.962, 13.43], [1.891, 1.73, 6.177], [5.171, 9.845, 7.463], [9.956, 2.307, 10.479], [8.015, 0.734, 6.993], [0.844, 2.901, 6.682], [8.918, 3.622, 13.86], [9.223, 9.119, 5.827], [2.683, 10.059, 7.609], [0.941, 3.118, 8.295], [10.308, 8.894, 9.508], [7.994, 8.932, 9.286], [2.395, 0.167, 6.122], [4.629, 5.309, 11.905], [4.889, 1.951, 16.836], [8.362, 2.306, 6.814], [1.09, 8.74, 13.546], [4.749, 7.971, 5.405], [0.517, 7.113, 5.944], [4.431, 6.442, 5.79], [9.095, 7.754, 9.7], [0.293, 8.938, 7.942], [2.063, 2.652, 10.803], [5.069, 9.499, 5.864], [3.238, 4.182, 14.814], [6.42, 2.163, 18.505], [9.089, 0.436, 17.276], [3.767, 9.15, 20.896], [4.885, 7.402, 21.185], [6.25, 0.399, 22.657], [2.362, 0.344, 18.235], [3.766, 5.656, 20.896], [4.882, 0.401, 21.182], [2.482, 5.685, 17.011], [4.976, 2.638, 12.19], [7.548, 9.144, 22.285], [3.767, 2.153, 20.894], [10.427, 7.329, 19.089], [9.018, 5.648, 20.896], [6.294, 2.145, 20.698], [8.692, 0.395, 22.707], [1.951, 2.473, 16.611], [9.149, 7.401, 17.498], [2.3, 9.149, 22.289], [1.23, 5.564, 18.626], [3.443, 3.903, 22.708], [6.005, 1.376, 14.242], [7.618, 3.84, 18.356], [8.692, 3.893, 22.706], [4.882, 3.904, 21.182], [8.697, 7.397, 22.713], [7.545, 2.144, 22.283], [3.691, 7.326, 17.297], [5.095, 7.358, 18.963], [4.964, 5.644, 17.002], [2.297, 2.151, 22.284], [3.489, 3.941, 16.794], [1.001, 3.901, 22.658], [9.019, 9.144, 20.896], [1.212, 9.183, 18.615], [4.773, 9.201, 17.139], [10.136, 7.396, 21.188], [10.132, 3.896, 21.183], [1.048, 9.14, 20.705], [7.548, 5.646, 22.285], [10.454, 0.454, 19.074], [6.401, 9.111, 18.558], [3.449, 7.403, 22.715], [1.098, 2.249, 18.552], [1.931, 1.877, 13.689], [2.45, 3.819, 18.659], [10.112, 3.466, 15.142], [6.296, 9.143, 20.701], [6.255, 7.397, 22.659], [2.926, 3.014, 12.534], [10.445, 3.975, 19.086], [6.251, 3.9, 22.657], [2.297, 5.652, 22.288], [9.88, 2.272, 17.454], [1.044, 2.145, 20.7], [5.197, 3.833, 18.971], [9.057, 4.073, 16.878], [6.295, 5.646, 20.7], [7.85, 8.989, 16.522], [1.045, 5.645, 20.703], [10.251, 5.664, 17.165], [9.876, 7.866, 15.359], [3.443, 0.402, 22.707], [9.017, 2.144, 20.893], [2.435, 7.518, 18.798], [1.006, 7.396, 22.664], [1.002, 0.401, 22.658], [5.132, 0.444, 19.057], [6.356, 5.586, 18.493], [7.614, 7.5, 18.809], [10.133, 0.395, 21.183], [8.421, 9.783, 13.999], [7.546, 5.907, 15.301], [10.151, 0.638, 15.434], [7.607, 0.264, 18.691], [10.141, 9.195, 17.454], [1.484, 6.397, 14.647], [7.993, 4.428, 15.034], [6.154, 1.653, 15.69], [2.235, 5.204, 14.214], [9.216, 0.569, 14.192], [7.398, 1.733, 16.627], [1.883, 4.752, 12.701], [7.715, 5.931, 16.879], [2.779, 7.396, 12.122], [0.859, 2.052, 15.145], [8.599, 2.229, 11.621], [4.03, 0.384, 17.54], [6.13, 4.222, 11.728]]}, "structure_after_r2SCAN": {"cell_angstrom": [10.5, 10.5, 28.0], "elements": "Si O O Si O O Si O O O O O O O O O O O Si Si O Si O O O O Si Si O O Si O O Si Si O Si O Si Si O O O O Si Si O O O O O O O Si Si O O O Si Si Si O O Si O O O Si O O O Si O Hf Hf O Hf O O O Hf O O Hf O O O O O O Hf Hf Hf O O O O Hf O Hf Hf O O Hf Hf O O Hf O Hf Hf O Hf O Hf O Hf O O O O O Hf O O Hf O O O Hf O O O O O O O O O O O Hf O Hf O Be O O O O O Be Be Be O O O O Ga Ga Ga Ga", "tags": "110110010111001001101111011001000100010100000111100100100011011010001010111222122112212221121211222211121221122221121111221122121121211221221112111111111111111111", "positions_angstrom": [[8.368, 8.712, 14.698], [3.489, 6.667, 9.807], [6.627, 9.704, 5.428], [1.083, 8.122, 14.798], [9.68, 4.736, 12.605], [6.718, 4.893, 7.622], [4.509, 2.993, 8.335], [5.893, 2.874, 9.146], [7.6, 8.615, 7.72], [1.989, 8.66, 16.1], [7.144, 1.234, 11.439], [6.737, 9.315, 10.152], [5.556, 5.339, 5.285], [1.045, 4.351, 5.946], [4.156, 9.744, 9.878], [8.348, 3.036, 8.285], [1.243, 9.675, 5.559], [7.249, 4.671, 10.265], [1.316, 8.161, 11.973], [0.204, 8.68, 6.335], [5.226, 7.819, 11.456], [5.337, 9.344, 10.927], [7.539, 7.403, 14.304], [0.972, 9.032, 10.621], [4.457, 6.346, 7.404], [5.157, 10.39, 12.148], [4.031, 6.76, 11.318], [7.862, 9.688, 6.505], [9.864, 2.401, 6.248], [0.492, 4.813, 10.293], [4.021, 10.445, 8.445], [7.293, 3.114, 5.837], [2.915, 6.08, 5.312], [0.756, 3.23, 9.909], [3.371, 5.82, 8.467], [4.822, 3.277, 6.756], [7.117, 3.914, 8.866], [9.15, 10.154, 9.478], [1.555, 5.878, 6.201], [0.397, 5.362, 11.805], [3.652, 4.265, 8.885], [3.831, 10.454, 5.324], [1.917, 5.953, 7.782], [3.85, 1.557, 8.534], [6.113, 4.17, 6.283], [5.918, 1.296, 12.484], [7.527, 3.592, 12.632], [0.254, 6.952, 11.89], [9.262, 2.105, 13.236], [1.891, 1.73, 6.177], [5.171, 9.845, 7.463], [10.002, 2.37, 10.434], [8.015, 0.734, 6.993], [0.844, 2.901, 6.682], [8.92, 3.76, 13.65], [9.223, 9.119, 5.827], [2.683, 10.059, 7.609], [0.941, 3.118, 8.295], [10.306, 8.965, 9.481], [8.003, 8.954, 9.273], [2.395, 0.167, 6.122], [4.554, 5.29, 11.857], [5.012, 2.209, 16.536], [8.362, 2.306, 6.814], [1.145, 8.98, 13.385], [4.749, 7.971, 5.405], [0.517, 7.113, 5.944], [4.431, 6.442, 5.79], [9.122, 7.813, 9.717], [0.293, 8.938, 7.942], [2.101, 2.84, 10.754], [5.069, 9.499, 5.864], [3.327, 4.421, 14.529], [6.551, 2.403, 18.195], [9.209, 0.682, 17.013], [3.932, 9.394, 20.557], [5.05, 7.645, 20.846], [6.415, 0.642, 22.318], [2.496, 0.588, 17.89], [3.931, 5.899, 20.557], [5.048, 0.644, 20.843], [2.649, 5.927, 16.715], [5.001, 2.66, 12.043], [7.713, 9.388, 21.946], [3.932, 2.396, 20.555], [10.601, 7.558, 18.763], [9.183, 5.891, 20.558], [6.459, 2.388, 20.36], [8.857, 0.638, 22.368], [2.069, 2.736, 16.317], [9.268, 7.616, 17.228], [2.465, 9.392, 21.95], [1.388, 5.816, 18.298], [3.608, 4.146, 22.37], [6.075, 1.415, 14.068], [7.755, 4.069, 18.08], [8.857, 4.137, 22.367], [5.047, 4.147, 20.843], [8.862, 7.64, 22.374], [7.71, 2.387, 21.944], [3.854, 7.56, 17.001], [5.247, 7.594, 18.614], [5.126, 5.878, 16.665], [2.462, 2.394, 21.945], [3.634, 4.172, 16.519], [1.166, 4.145, 22.319], [9.184, 9.388, 20.557], [1.355, 9.403, 18.239], [4.881, 9.436, 16.798], [10.301, 7.64, 20.849], [10.297, 4.139, 20.844], [1.213, 9.383, 20.366], [7.712, 5.889, 21.946], [10.617, 0.693, 18.744], [6.559, 9.348, 18.195], [3.614, 7.647, 22.376], [1.25, 2.481, 18.228], [2.076, 2.015, 13.518], [2.6, 4.06, 18.359], [10.194, 3.661, 14.872], [6.461, 9.386, 20.362], [6.42, 7.64, 22.32], [3.014, 3.258, 12.438], [10.586, 4.226, 18.743], [6.416, 4.143, 22.318], [2.462, 5.895, 21.949], [10.013, 2.5, 17.168], [1.209, 2.388, 20.362], [5.32, 4.076, 18.632], [9.21, 4.309, 16.627], [6.46, 5.89, 20.361], [7.884, 9.207, 16.27], [1.21, 5.888, 20.364], [10.403, 5.907, 16.851], [9.913, 8.068, 15.129], [3.608, 0.646, 22.368], [9.182, 2.387, 20.554], [2.611, 7.757, 18.507], [1.171, 7.639, 22.325], [1.166, 0.644, 22.319], [5.261, 0.677, 18.715], [6.497, 5.819, 18.174], [7.75, 7.732, 18.542], [10.298, 0.639, 20.844], [8.513, 9.961, 13.742], [7.62, 6.094, 15.049], [10.277, 0.804, 15.191], [7.735, 0.508, 18.419], [10.188, 9.422, 17.206], [1.583, 6.658, 14.491], [8.048, 4.603, 14.831], [6.263, 1.856, 15.45], [2.247, 5.427, 14.013], [9.344, 0.716, 13.957], [7.525, 1.958, 16.344], [1.786, 4.909, 12.583], [7.859, 6.155, 16.613], [2.799, 7.503, 12.067], [0.942, 2.248, 14.89], [8.585, 2.252, 11.47], [4.162, 0.618, 17.199], [6.117, 4.245, 11.644]]}, "run_times": ["melt and quench of 2 cells with the learned potential PET-MAD, 64 runs (162 atoms): 2,162 to 5,181 s each on 4 vCPUs (AMD EPYC, Intel Xeon).", "r²SCAN relaxation, 127 runs (162 atoms): 99 to 544 s each on 16 vCPUs (AMD EPYC, Intel Xeon).", "HSE06 single point, 4 runs (162 atoms): 390 to 727 s each on 16 vCPUs (AMD EPYC, Intel Xeon)."]}